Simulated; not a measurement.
{"material": "amorphous SiO₂/largely crystalline HfO₂ with an oxide layer of 50% Po and 50% Y, at 3.6×10¹⁴ cations/cm²", "family": "thinner and thicker dipole layers between amorphous silica and largely crystalline hafnia", "design": {"dopant": "Y", "codopant": "Po", "share": 50, "cations": 4}, "added_cations_1e14_per_cm2": {"Po": 1.81, "Y": 1.81}, "method": "Learned potentials made this structure. NEP89 quenched the two films, and PET-MAD relaxed them, and then, with every mass set to 25 u, melted the middle of the stack at 5000 K, held it at 3200 K for 4.5 ps, cooled it to 1400 K in 9 ps and then to 100 K, and relaxed it. r²SCAN at 500 eV (PAW, Γ point, dipole correction) then relaxed it for up to 12 steps, towards 0.12 eV/Å. Atoms tagged 0 stayed where the potentials put them, and those tagged 2 moved as one body. The undoped stacks' and crystalline oxides' values were calculated beforehand in the DFT code, with the same PAW files. A threshold shift is the vacuum step of a blank, which is the same stack with a layer of HfO₂, less this stack's. The blank's layer has as many cations as this one. What HSE06 adds to the blank is taken from a blank with eight. No cell was tested for whether bonds still join the silica to the hafnia.", "check_against_measurements": "At this dose the method failed its check. With La, Al and Y, mean shifts from the blank were 0.165 V off, where predicting no shift gives 0.166, though the three came out in the measured order. From the stack with no layer, which wasn't the check's zero, they were 0.05 V off. The measured values were interpolated or scaled from other doses, and the other elements and quantities are unchecked at this one. No measured shift was compared for Po. Measured with Y alone, in other stacks: −0.14 V for 0.1 nm of its oxide, and −0.22 V for 0.7 nm (Zheng et al., IEEE Transactions on Electron Devices, 2022).", "limits": "There is no silicon channel, gate metal or fixed charge, and the layer was put at the interface by hand. The potentials have no explicit long-range electrostatics. PET-MAD's energies favour large dipoles more than r²SCAN's do, so it probably exaggerates differences between layers. The slab's free faces can set its gap. The melt's height is fixed by an assumed volume for each oxide, which the added thickness mostly repeats.", "note": "This is one small glass. Its step scatters from glass to glass by 0.6 to 1.2 V, depending on the layer, so only the mean of many is a prediction. A state's shares are as the DFT code divides it among the atoms, and another division would give other shares.", "zero_of_the_shifts": "The blank only adds HfO₂ to HfO₂, which should shift nothing, yet its vacuum step lies 0.21 ± 0.05 V from that of the stack with no layer, for an unknown cause. So the zero of these shifts is unsure by about that much, and those from the blank were mostly more negative than the measured ones.", "threshold_shift_of_all_cells_V": {"mean": -0.517, "standard_error": 0.073, "cells": 127, "mean_from_the_stack_with_no_layer": -0.297}, "r2SCAN": {"vacuum_step_hafnia_less_silica_eV": -1.34, "slab_gap_eV": 3.504, "highest_filled_state_shares": {"Si": 0.0, "O": 0.94, "Hf": 0.05, "Y": 0.0, "Po": 0.0}, "lowest_empty_state_shares": {"Si": 0.03, "O": 0.46, "Hf": 0.03, "Y": 0.01, "Po": 0.47}, "threshold_shift_V": -0.191, "largest_force_left_eV_per_angstrom": 0.253, "dopants": {"Po": {"effective_coordination_number": 3.49, "oxygen_bond_angstrom": 2.049, "share_of_its_oxygens_on_Si": 0.43, "share_of_its_oxygens_on_Hf": 0.43}, "Y": {"effective_coordination_number": 5.61, "oxygen_bond_angstrom": 2.286, "share_of_its_oxygens_on_Si": 0.18, "share_of_its_oxygens_on_Hf": 0.64}}, "Si_O_Si_bridges": 44, "oxygens_on_one_Si": 9, "O_O_bonds": 0}, "structure_from_the_learned_potentials": {"cell_angstrom": [10.5, 10.5, 28.0], "elements": "Si O O Si O O O O O O O O O O Si O O O O Si O Si O Si O O O Si O O Si O Si Si O O O O O Si O O Si Si Si Si Si O O O O O O Si Si O O O Si Si Si Si O O O O O O Si Si O O O O Hf O O Hf Hf O O Hf O O O O O Hf Hf O O Hf Hf O O Hf O O O O O Hf O O O Hf Hf Hf O O Hf O O O Hf O O O O O O O O Hf O Hf Hf Hf Hf O O O O O O O O Hf Hf Hf Hf O O O O O Y Po Po O O O O O Y", "tags": "10011111001101001000000010101101100110010001010000011001001111001111100122122122222111111222112121112121222112121222112211221121211122121222111111111111111", "positions_angstrom": [[5.799, 5.609, 9.95], [6.033, 1.217, 6.368], [3.886, 8.082, 8.684], [3.352, 5.318, 12.01], [0.271, 2.814, 11.365], [1.532, 8.035, 9.876], [9.708, 0.6, 10.187], [8.163, 2.338, 11.607], [4.447, 2.524, 8.094], [1.002, 2.716, 5.331], [2.776, 3.819, 11.78], [6.704, 4.442, 10.652], [8.086, 0.843, 8.054], [2.363, 9.103, 12.203], [3.244, 1.565, 8.624], [6.092, 9.52, 7.9], [2.162, 6.399, 11.775], [9.304, 9.105, 8.102], [6.905, 5.936, 6.096], [1.547, 9.244, 5.935], [5.449, 5.414, 8.347], [9.769, 4.477, 8.564], [0.288, 3.91, 7.463], [2.596, 6.413, 6.058], [6.592, 7.037, 10.05], [10.462, 9.365, 5.656], [7.867, 9.4, 10.239], [6.982, 0.121, 7.07], [3.745, 5.448, 13.563], [4.469, 5.683, 10.88], [2.14, 1.703, 5.946], [0.042, 7.85, 12.147], [2.852, 10.138, 13.412], [4.805, 9.402, 8.871], [7.857, 9.764, 6.002], [9.088, 3.437, 9.556], [4.556, 10.418, 13.269], [8.753, 5.523, 7.873], [1.642, 5.239, 5.46], [3.209, 2.262, 11.68], [5.622, 3.816, 6.195], [9.032, 7.354, 6.039], [8.516, 5.862, 6.309], [6.636, 8.483, 10.781], [4.952, 2.414, 6.544], [9.635, 1.618, 11.465], [9.152, 8.893, 6.467], [4.192, 6.049, 6.038], [2.104, 0.169, 5.394], [2.278, 7.878, 5.353], [9.487, 4.816, 5.448], [2.892, 1.857, 10.143], [10.016, 0.996, 12.915], [5.515, 5.344, 6.711], [2.284, 7.912, 8.435], [5.314, 9.363, 10.401], [2.138, 6.531, 7.613], [2.01, 1.713, 7.582], [8.758, 10.253, 9.158], [1.575, 7.872, 11.498], [10.03, 4.118, 10.792], [7.588, 3.87, 11.903], [3.814, 0.082, 8.462], [1.738, 9.137, 7.538], [0.211, 5.173, 9.776], [4.817, 2.178, 12.046], [5.934, 6.691, 15.119], [2.452, 1.207, 12.668], [5.258, 1.394, 13.411], [0.465, 4.179, 5.873], [3.65, 2.209, 5.596], [3.356, 0.379, 17.137], [7.264, 10.03, 22.603], [2.017, 3.019, 22.62], [6.734, 8.535, 18.419], [2.017, 10.024, 22.608], [4.46, 6.516, 22.669], [2.788, 4.47, 18.561], [5.889, 3.019, 21.128], [9.704, 3.023, 22.666], [7.264, 3.026, 22.596], [0.644, 10.024, 21.136], [9.706, 6.526, 22.66], [7.036, 4.023, 13.375], [6.757, 9.359, 15.041], [8.643, 2.634, 18.033], [9.51, 8.441, 14.887], [7.278, 1.25, 18.514], [7.563, 4.557, 18.513], [2.016, 6.526, 22.619], [4.46, 3.014, 22.664], [0.646, 3.025, 21.145], [4.429, 2.107, 16.681], [3.53, 8.763, 14.479], [10.029, 4.774, 20.851], [0.635, 1.699, 14.632], [2.053, 8.272, 20.656], [6.257, 2.979, 19.077], [6.312, 1.577, 16.791], [9.659, 3.252, 15.364], [7.301, 8.273, 20.651], [10.342, 3.589, 17.244], [10.027, 8.275, 20.845], [4.02, 5.918, 18.621], [2.056, 4.776, 20.663], [8.559, 8.274, 22.233], [3.308, 1.266, 22.241], [5.174, 6.048, 16.907], [1.492, 4.803, 17.098], [7.302, 4.782, 20.647], [1.908, 1.194, 18.484], [4.46, 10.016, 22.667], [0.932, 3.004, 18.997], [9.706, 10.024, 22.659], [8.556, 1.274, 22.23], [7.3, 1.275, 20.645], [9.165, 0.611, 15.344], [3.371, 6.706, 16.126], [10.028, 1.277, 20.846], [4.773, 1.267, 20.845], [0.68, 10.24, 18.993], [6.858, 1.256, 13.716], [4.778, 4.77, 20.854], [3.308, 8.266, 22.242], [1.855, 3.201, 14.768], [3.181, 8.724, 16.457], [8.556, 4.774, 22.233], [5.498, 8.217, 14.082], [5.89, 10.02, 21.134], [0.713, 1.483, 16.798], [5.138, 8.248, 17.257], [6.637, 6.473, 18.643], [2.052, 1.279, 20.657], [4.776, 8.268, 20.851], [0.961, 6.152, 14.546], [7.266, 6.525, 22.612], [5.911, 10.185, 19.08], [0.647, 6.525, 21.142], [5.895, 6.52, 21.139], [3.312, 4.767, 22.247], [2.573, 5.048, 15.176], [1.376, 8.528, 16.937], [4.689, 2.168, 14.712], [1.788, 10.499, 14.65], [6.681, 4.531, 16.733], [3.496, 2.601, 18.488], [7.466, 3.005, 15.215], [9.805, 6.775, 13.74], [8.282, 10.075, 13.856], [9.354, 5.131, 17.982], [8.206, 9.794, 17.937], [9.031, 4.783, 11.881], [6.64, 8.265, 12.389], [4.004, 4.197, 16.531], [10.218, 9.795, 16.94]]}, "structure_after_r2SCAN": {"cell_angstrom": [10.5, 10.5, 28.0], "elements": "Si O O Si O O O O O O O O O O Si O O O O Si O Si O Si O O O Si O O Si O Si Si O O O O O Si O O Si Si Si Si Si O O O O O O Si Si O O O Si Si Si Si O O O O O O Si Si O O O O Hf O O Hf Hf O O Hf O O O O O Hf Hf O O Hf Hf O O Hf O O O O O Hf O O O Hf Hf Hf O O Hf O O O Hf O O O O O O O O Hf O Hf Hf Hf Hf O O O O O O O O Hf Hf Hf Hf O O O O O Y Po Po O O O O O Y", "tags": "10011111001101001000000010101101100110010001010000011001001111001111100122122122222111111222112121112121222112121222112211221121211122121222111111111111111", "positions_angstrom": [[5.808, 5.588, 9.92], [6.033, 1.217, 6.368], [3.886, 8.082, 8.684], [3.327, 5.32, 11.906], [0.203, 2.747, 11.399], [1.437, 7.985, 9.808], [9.743, 0.567, 10.107], [8.114, 2.241, 11.504], [4.447, 2.524, 8.094], [1.002, 2.716, 5.331], [2.694, 3.844, 11.69], [6.656, 4.374, 10.597], [8.086, 0.843, 8.054], [2.202, 9.067, 12.072], [3.244, 1.565, 8.624], [6.092, 9.52, 7.9], [2.128, 6.38, 11.699], [9.304, 9.105, 8.102], [6.905, 5.936, 6.096], [1.547, 9.244, 5.935], [5.449, 5.414, 8.347], [9.769, 4.477, 8.564], [0.288, 3.91, 7.463], [2.596, 6.413, 6.058], [6.646, 6.991, 9.972], [10.462, 9.365, 5.656], [7.872, 9.383, 10.255], [6.982, 0.121, 7.07], [3.806, 5.498, 13.434], [4.462, 5.71, 10.812], [2.14, 1.703, 5.946], [-0.09, 7.689, 12.042], [2.782, 9.959, 13.32], [4.805, 9.402, 8.871], [7.857, 9.764, 6.002], [9.082, 3.391, 9.505], [4.374, 10.399, 13.114], [8.753, 5.523, 7.873], [1.642, 5.239, 5.46], [3.067, 2.262, 11.68], [5.622, 3.816, 6.195], [9.032, 7.354, 6.039], [8.516, 5.862, 6.309], [6.65, 8.416, 10.736], [4.952, 2.414, 6.544], [9.587, 1.518, 11.414], [9.152, 8.893, 6.467], [4.192, 6.049, 6.038], [2.104, 0.169, 5.394], [2.278, 7.878, 5.353], [9.487, 4.816, 5.448], [2.834, 1.823, 10.138], [9.907, 0.795, 12.808], [5.515, 5.344, 6.711], [2.284, 7.912, 8.435], [5.329, 9.311, 10.395], [2.138, 6.531, 7.613], [2.01, 1.713, 7.582], [8.744, 10.235, 9.14], [1.44, 7.799, 11.416], [9.98, 4.04, 10.78], [7.518, 3.754, 11.837], [3.814, 0.082, 8.462], [1.738, 9.137, 7.538], [0.184, 5.128, 9.812], [4.653, 2.204, 12.094], [6.158, 6.37, 15.024], [2.249, 1.217, 12.656], [5.107, 1.318, 13.391], [0.465, 4.179, 5.873], [3.65, 2.209, 5.596], [3.466, 0.278, 16.984], [7.122, 9.714, 22.247], [1.874, 2.702, 22.264], [6.783, 8.214, 18.103], [1.874, 9.707, 22.252], [4.317, 6.2, 22.314], [2.71, 4.329, 18.292], [5.746, 2.703, 20.773], [9.561, 2.706, 22.31], [7.121, 2.71, 22.241], [0.501, 9.708, 20.781], [9.563, 6.21, 22.304], [6.951, 3.842, 13.301], [6.561, 9.085, 14.846], [8.615, 2.401, 17.786], [9.436, 8.29, 14.728], [7.391, 0.833, 18.188], [7.477, 4.207, 18.181], [1.874, 6.21, 22.263], [4.318, 2.697, 22.308], [0.503, 2.709, 20.79], [4.702, 2.081, 16.805], [3.517, 8.592, 14.266], [9.887, 4.457, 20.495], [0.707, 1.599, 14.329], [1.91, 7.955, 20.301], [6.059, 2.549, 18.643], [6.458, 1.138, 16.509], [9.68, 3.032, 15.035], [7.158, 7.957, 20.296], [10.298, 3.381, 16.932], [9.885, 7.959, 20.489], [3.961, 5.774, 18.433], [1.913, 4.46, 20.308], [8.416, 7.958, 21.878], [3.166, 0.95, 21.886], [5.116, 5.794, 16.7], [1.374, 4.71, 16.855], [7.16, 4.465, 20.292], [1.874, 0.993, 18.156], [4.317, 9.7, 22.311], [0.813, 2.764, 18.667], [9.563, 9.708, 22.304], [8.413, 0.958, 21.875], [7.157, 0.958, 20.289], [8.937, 0.452, 15.215], [3.44, 6.586, 15.84], [9.886, 0.961, 20.491], [4.63, 0.951, 20.489], [0.601, 10.043, 18.632], [6.72, 1.063, 13.501], [4.635, 4.454, 20.498], [3.166, 7.95, 21.886], [1.84, 3.161, 14.5], [3.258, 8.659, 16.274], [8.413, 4.457, 21.878], [5.422, 7.751, 13.96], [5.748, 9.703, 20.778], [0.723, 1.319, 16.46], [5.138, 7.995, 17.018], [6.614, 6.138, 18.291], [1.91, 0.962, 20.301], [4.634, 7.951, 20.496], [0.884, 6.043, 14.334], [7.123, 6.209, 22.257], [5.94, 9.856, 18.738], [0.504, 6.208, 20.786], [5.752, 6.204, 20.783], [3.169, 4.451, 21.891], [2.486, 4.972, 14.993], [1.489, 8.332, 16.761], [4.7, 2.024, 14.78], [1.713, 10.274, 14.548], [6.427, 4.021, 16.51], [3.389, 2.463, 18.375], [7.501, 2.627, 15.007], [9.686, 6.618, 13.614], [8.088, 9.893, 13.758], [9.154, 4.899, 17.474], [8.285, 9.457, 17.671], [8.948, 4.689, 11.844], [6.615, 8.057, 12.322], [3.86, 4.064, 16.41], [10.284, 9.562, 16.569]]}, "run_times": ["melt and quench of 2 cells with the learned potential PET-MAD, 64 runs (155 atoms): 2,011 to 4,575 s each on 4 vCPUs (AMD EPYC, Intel Xeon).", "r²SCAN relaxation, 128 runs (155 atoms): 317 to 1,698 s each on 16 vCPUs (AMD EPYC, Intel Xeon).", "HSE06 single point, 4 runs (155 atoms): 602 to 861 s each on 16 vCPUs (AMD EPYC)."]}